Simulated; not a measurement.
{"conductor": "Cu (fcc)", "boundary": "Σ5 (001) twist boundary", "disorientation_deg": 36.9, "guest": "Ta", "series": ["The resistance that guests add to the Σ5 (001) twist boundary of Cu (fcc)", "The resistance that Ta adds to conductors' grain boundaries"], "method": "Landauer transmission at zero bias between two semi-infinite perfect crystals, from plane-wave PAW DFT in our DFT code, in r²SCAN, PBEsol and LAK (the meta-GGA of Lebeda, Aschebrock and Kümmel), all on one structure. The junction's potential comes from a slab of 140 atoms, with about 15 Å or more of each crystal, k-points that span 38 Å or more, a Gaussian smearing of 0.1 eV and no search for lower electronic states. Each crystal's potential comes from a bulk run of its own. The plane waves fade out smoothly around 450 eV in r²SCAN, 360 eV in PBEsol and 570 eV in LAK. The conductance per area, G, is averaged over the electrons' energies at 300 K, with the atoms at rest, and is summed over 724 inequivalent k-points in r²SCAN, which the program refined. With G₁ and G₂ the perfect crystals' ballistic conductances, the specific resistance is 1/G − (1/G₁ + 1/G₂)/2, a formula that takes the arriving electrons' directions to be randomised. 1 fΩ m² is 10⁻¹⁵ Ω m². Those sizes and methods are of the cell with 3.13 guests per nm². The clean boundary has the same cutoffs, in its own repeat.", "structure_found_by": "The clean boundary is flat, ordered and at 0 K. 11,328 trials on interatomic potentials, ranked by the learned potential PET-MAD, proposed its forms. r²SCAN relaxed the best in a periodic bicrystal, whose boundaries are about 14 Å apart, and this is the lowest that ended soundly, or the simplest that ties with it. It was then set between two perfect crystals at r²SCAN's lattice, which were held at the offset of that bicrystal's grains, and r²SCAN relaxed the 22 Å between them again, in a slab with about 7 Å or more of each. At 1.56 guests per nm², a learned potential proposed the guest's sites, r²SCAN relaxed 7 of them, and the lowest sound one was taken. Each denser cell starts from that site in a smaller repeat, with no new search, so it needn't be the lowest form at its coverage, and whether it would form wasn't calculated. Every cell was relaxed as a bicrystal with guests at one of its two boundaries, whose grains could part and slide, and then between perfect crystals as the clean one was. The guests are an ordered array, and not a random one. The dilute guest had no moment over 0.1 μB, so no cell has spin.", "tests": "On 15 ordered grain boundaries in 11 conductors, 25 Å of each crystal in the slab changed the resistance by at most 0.5%. Relaxing a region about 10 Å thicker around each of those boundaries changed its resistance by at most 2%. As a second code, SIESTA with TBtrans repeated 200 of our smaller ordered boundaries in PBEsol, on the same structures and by the same formula. Of those, 95 had a guest, and 183 were drawn at random. It gave no result on 2 more. Our DFT code's whole resistance differed from SIESTA's by a median 1.3%, and by at most 20%. In seven null tests, in which the guest was the host's own atom in a shaken supercell, the resistance came within 1.5% of the clean boundary's, and our margin for a real change is twice that. Without the refined run, what the guests add in the main method moved by a median 0.2% of the clean boundary's resistance, and by at most 3%, in 51 cells of 19 cases. A null test at copper's coherent twin was then 3.6% off, so without that run the margin is 7% at a boundary that reflects under a tenth.", "lab_check": "We found no usable measurement of what a known amount of an impurity adds to a boundary's resistance. On elemental metals' clean boundaries this method missed its lab check, as in earlier studies, since real polycrystals resisted up to several times as much.", "the_dilute_site": {"about": "In r²SCAN, PBEsol and RPBE, on r²SCAN's structures, scaled to each method's lattice, at a fixed length and at 0 K. A negative energy favours the boundary over the guest's lowest site in the bulk. In 20 tests, twice the area moved such an energy by about 0.04 eV on average (3 to 6% of the mean size), and by 0.2 eV at most. The lab check above isn't of these energies.", "sort": "in place of Cu", "distance_from_the_boundary's_plane_A": 0.83, "segregation_energy_eV": {"r²SCAN": -0.49, "PBEsol": -0.49, "RPBE": -0.35}}, "by_coverage": [{"guests_per_nm2": 1.56, "guests'_spacing_along_their_rows_and_between_those_A": [8.0, 8.0], "doubts": ["Some of these results are doubtful; see the notes after them."], "results": {"r²SCAN": {"specific_resistance_fOhm_m2": 0.52, "conductance_per_fOhm_m2": 0.7026, "perfect_crystal's_ballistic_conductance_per_fOhm_m2": 1.11, "percent_of_channels_reflected": 36.5, "percent_that_must_reflect_for_want_of_a_channel_at_the_same_wavevector_of_this_cell": 2.0, "program's_estimate_of_the_k_sum's_error_in_the_conductance_percent": 0.6}, "PBEsol": {"specific_resistance_fOhm_m2": 0.52, "conductance_per_fOhm_m2": 0.7037, "perfect_crystal's_ballistic_conductance_per_fOhm_m2": 1.11, "percent_of_channels_reflected": 36.6, "percent_that_must_reflect_for_want_of_a_channel_at_the_same_wavevector_of_this_cell": 2.0, "program's_estimate_of_the_k_sum's_error_in_the_conductance_percent": 0.6}, "LAK": {"specific_resistance_fOhm_m2": 0.516, "conductance_per_fOhm_m2": 0.7037, "perfect_crystal's_ballistic_conductance_per_fOhm_m2": 1.1, "percent_of_channels_reflected": 36.3, "percent_that_must_reflect_for_want_of_a_channel_at_the_same_wavevector_of_this_cell": 2.0, "program's_estimate_of_the_k_sum's_error_in_the_conductance_percent": 0.6}}, "clean_boundary's_specific_resistance_fOhm_m2": {"r²SCAN": 0.158, "PBEsol": 0.16, "LAK": 0.156}, "added_resistance_fOhm_m2": {"r²SCAN": 0.362, "PBEsol": 0.36, "LAK": 0.359}, "added_as_percent_of_the_clean": {"r²SCAN": 229, "PBEsol": 225, "LAK": 230}, "agreement": "All 3 methods with a value have it raise the resistance, by 225% to 230%.", "in_r²SCAN": {"guest's_neighbours_within_1.25_times_its_shortest_bonds_A": {"Cu": [2.65, 2.65, 2.66, 2.66, 2.67, 2.67, 2.67, 2.67, 2.69, 2.69, 2.69, 2.69]}, "widening_over_the_clean_boundary_A": 0.09, "grains'_slide_from_the_start_A": 0.03, "largest_change_in_a_distance_under_3.5_A_from_the_start_A": 0.03, "guest's_Bader_charge_e": 1.22}, "notes_on_the_results": {"doubts": ["In r²SCAN and PBEsol and LAK this cell or the clean one lacks the second, refined self-consistent run, so their difference is less sure."]}}, {"guests_per_nm2": 3.13, "guests'_spacing_along_their_rows_and_between_those_A": [5.7, 5.7], "doubts": ["Some of these results are doubtful; see the notes after them."], "results": {"r²SCAN": {"specific_resistance_fOhm_m2": 1.03, "conductance_per_fOhm_m2": 0.5181, "perfect_crystal's_ballistic_conductance_per_fOhm_m2": 1.11, "percent_of_channels_reflected": 53.2, "percent_that_must_reflect_for_want_of_a_channel_at_the_same_wavevector_of_this_cell": 5.0, "program's_estimate_of_the_k_sum's_error_in_the_conductance_percent": 0.7}, "PBEsol": {"specific_resistance_fOhm_m2": 1.02, "conductance_per_fOhm_m2": 0.5205, "perfect_crystal's_ballistic_conductance_per_fOhm_m2": 1.11, "percent_of_channels_reflected": 53.2, "percent_that_must_reflect_for_want_of_a_channel_at_the_same_wavevector_of_this_cell": 5.0, "program's_estimate_of_the_k_sum's_error_in_the_conductance_percent": 0.7}, "LAK": {"specific_resistance_fOhm_m2": 1.02, "conductance_per_fOhm_m2": 0.5203, "perfect_crystal's_ballistic_conductance_per_fOhm_m2": 1.1, "percent_of_channels_reflected": 52.8, "percent_that_must_reflect_for_want_of_a_channel_at_the_same_wavevector_of_this_cell": 5.0, "program's_estimate_of_the_k_sum's_error_in_the_conductance_percent": 0.7}}, "clean_boundary's_specific_resistance_fOhm_m2": {"r²SCAN": 0.158, "PBEsol": 0.16, "LAK": 0.156}, "added_resistance_fOhm_m2": {"r²SCAN": 0.868, "PBEsol": 0.861, "LAK": 0.859}, "added_as_percent_of_the_clean": {"r²SCAN": 549, "PBEsol": 537, "LAK": 550}, "agreement": "All 3 methods with a value have it raise the resistance, by 537% to 550%.", "in_r²SCAN": {"guest's_neighbours_within_1.25_times_its_shortest_bonds_A": {"Cu": [2.66, 2.66, 2.67, 2.67, 2.68, 2.68, 2.69, 2.69, 2.7, 2.7, 2.7, 2.7]}, "widening_over_the_clean_boundary_A": 0.13, "grains'_slide_from_the_start_A": 0.01, "largest_change_in_a_distance_under_3.5_A_from_the_start_A": 0.11, "guest's_Bader_charge_e": 1.22}, "notes_on_the_results": {"doubts": ["In r²SCAN and PBEsol and LAK this cell or the clean one lacks the second, refined self-consistent run, so their difference is less sure."]}}], "the_boundary": {"about": "In r²SCAN, for the clean boundary in the periodic bicrystal. A bond joins atoms within 3.05 Å. An atom is disturbed if its neighbours lie, as a root mean square, over a tenth of the shortest bond from their places in either grain.", "lattice_constants_A": [3.576, 3.576, 3.576], "energy_J_m2": 0.824, "excess_volume_A3_per_A2": 0.3, "repeat's_area_A2": 32.0, "the_boundary's_plane_is": "no mirror or glide plane", "disturbed_atoms_per_nm2": 31.3, "net_bonds_missing_per_nm2": 25.0, "shortest_distances_A": {"bicrystal": {"Cu–Cu": 2.35}, "bulk": {"Cu–Cu": 2.53}}}, "structure_at_3.13_guests_per_nm2": {"guest's_place_among_the_atoms_between_counted_from_0": 29, "repeat_in_the_plane_A": [[5.6536, 0.0, 0.0], [0.0, 5.6536, 0.0]], "lower_crystal": {"fills_the_heights_below_A": 2.83, "vectors_A": [[-1.1307, 2.2614, 0.0], [-2.2614, -1.1307, 0.0], [1.6961, -0.5654, 1.7878]], "atoms_A": [["Cu", 2.529, 1.987, 5.511]]}, "atoms_between_A": [["Cu", 0.834, 2.551, 3.728], ["Cu", 4.225, 1.423, 3.728], ["Cu", 1.965, 0.292, 3.728], ["Cu", 5.356, 4.814, 3.717], ["Cu", 3.093, 3.683, 3.728], ["Cu", 2.529, 1.988, 5.524], ["Cu", 0.266, 0.852, 5.516], ["Cu", 3.664, 5.378, 5.516], ["Cu", 1.394, 4.251, 5.516], ["Cu", 4.792, 3.123, 5.516], ["Cu", 1.968, 0.289, 7.303], ["Cu", 4.228, 1.428, 7.303], ["Cu", 0.83, 2.549, 7.303], ["Cu", 3.09, 3.687, 7.303], ["Cu", 5.356, 4.815, 7.314], ["Cu", 2.529, 1.988, 9.088], ["Cu", 3.657, 5.386, 9.09], ["Cu", 1.401, 4.244, 9.091], ["Cu", 0.273, 0.86, 9.091], ["Cu", 4.785, 3.117, 9.09], ["Cu", 5.355, 4.816, 10.862], ["Cu", 0.852, 2.557, 10.9], ["Cu", 3.097, 3.666, 10.9], ["Cu", 4.205, 1.421, 10.9], ["Cu", 1.961, 0.312, 10.9], ["Cu", 4.947, 3.135, 12.714], ["Cu", 1.382, 4.407, 12.713], ["Cu", 0.111, 0.843, 12.714], ["Cu", 3.675, 5.225, 12.715], ["Ta", 2.529, 1.99, 12.935], ["Cu", 5.355, 4.819, 14.693], ["Cu", 2.001, 3.691, 14.92], ["Cu", 4.226, 2.521, 14.921], ["Cu", 0.829, 1.466, 14.92], ["Cu", 3.056, 0.295, 14.921], ["Cu", 1.37, 5.383, 16.673], ["Cu", 0.265, 3.151, 16.673], ["Cu", 4.791, 0.835, 16.673], ["Cu", 3.686, 4.256, 16.674], ["Cu", 2.527, 1.993, 16.696], ["Cu", 3.084, 0.29, 18.465], ["Cu", 0.824, 1.437, 18.465], ["Cu", 1.971, 3.697, 18.465], ["Cu", 4.231, 2.55, 18.465], ["Cu", 5.354, 4.82, 18.476], ["Cu", 2.527, 1.994, 20.243], ["Cu", 1.393, 5.388, 20.257], ["Cu", 3.661, 4.253, 20.257], ["Cu", 4.786, 0.86, 20.257], ["Cu", 0.268, 3.128, 20.257], ["Cu", 5.354, 4.821, 22.053], ["Cu", 4.222, 2.558, 22.039], ["Cu", 3.091, 0.298, 22.039], ["Cu", 1.963, 3.689, 22.039], ["Cu", 0.831, 1.43, 22.039], ["Cu", 1.398, 5.387, 23.833], ["Cu", 0.266, 3.123, 23.833], ["Cu", 4.787, 0.865, 23.833], ["Cu", 3.655, 4.255, 23.833], ["Cu", 2.527, 1.994, 23.833]], "upper_crystal": {"fills_the_heights_above_A": 24.73, "vectors_A": [[-2.2614, 1.1307, 0.0], [-1.1307, -2.2614, 0.0], [1.6961, 0.5654, 1.7878]], "atoms_A": [["Cu", -1.996, 4.256, 20.26]]}}, "run_times": ["r²SCAN relaxation between two leads, in our DFT code (100 atoms): 19 s on one H200.", "r²SCAN relaxation of a bicrystal and its third vector, in our DFT code (150 atoms): 18 s on one H100.", "r²SCAN relaxation of a bicrystal and its third vector, in our DFT code (150 atoms): 115 s on 32 vCPUs (AMD EPYC).", "r²SCAN relaxation between two leads, in our DFT code, 2 runs (100 to 190 atoms): 18 to 29 s each on one H100.", "r²SCAN transmission in our DFT code, 2 runs (140 to 270 atoms): 110 to 285 s each on one H100.", "PBEsol transmission in our DFT code, 2 runs (140 to 270 atoms): 89 to 178 s each on one H100.", "LAK transmission in our DFT code, 2 runs (140 to 270 atoms): 166 to 440 s each on one H100.", "r²SCAN transmission in our DFT code (140 atoms): 1,951 s on 32 vCPUs (Intel Xeon).", "PBEsol transmission in our DFT code (140 atoms): 2,868 s on 32 vCPUs (Intel Xeon).", "LAK transmission in our DFT code (140 atoms): 1,761 s on 32 vCPUs (AMD EPYC).", "r²SCAN relaxation of a bicrystal and its third vector, in our DFT code, 2 runs (75 atoms): 81 to 297 s each on 16 vCPUs (AMD EPYC, Intel Xeon)."]}